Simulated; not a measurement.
{"formula": "CuSe", "space_group": "Cmcm", "property": "orbital make-up of the electronic states", "method": {"name": "r²SCAN+rVV10, with Löwdin's projections of the states", "program": "our DFT code", "known_error": "In our tests on 61 crystals, our DFT code and VASP agreed within 0.05 eV on a centre and 1 point on a share nine times in ten, but another choice of orbitals often changes a share by 10 to 60% of itself, and typically moves a centre by 0.1 eV, or by 0.3 for an early metal's d and 0.7 for a metal's p."}, "notes": ["Our DFT code projects the states on free atoms' orbitals, made orthogonal by Löwdin's method, and our own script averages over energy, so counts and shares are approximate.", "A shell's centre is the mean energy of the middle 80% of its filled states, over all its element's atoms, and its marks are the means around their 10% and 90% points. Its count includes its share of the bonds, so a formally empty shell has one too.", "Energies are from the Fermi level, and states are counted down to −12 eV, or −17 for Se 4p. A shell may have gaps between its marks, so its centre is a mean and needn't be a level. Weight in a distant band can pull a mark far out, and the centre too.", "Densities of states are of both spins, and are converged to about 5%, except beside narrow peaks and in dips. Those at the Fermi level are averaged over about 0.1 eV, so beside a steep edge they take in its tail.", "The rest of the states lies in shells that aren't named, such as most elements' outer s, or in no orbital, as between the atoms. Most metals' empty p shells aren't projected on, so their neighbours' counts and shares take in part of that weight.", "These states are calculated without spin–orbit coupling, which would split Se 4p.", "The remaining notes are on the crystal's structure and ground state.", "A crystal with this formula and space group has been made, but this one began from another, predicted structure, and needn't have the same arrangement of atoms."], "caution": "The crystal's structure or ground state is in some doubt; see the notes after the results.", "structure": {"cell": {"a": 3.935, "b": 6.94, "c": 17.211}, "sites": [["Cu", "4c", 0, 0.0323, 0.25], ["Cu", "8f", 0, 0.2791, 0.5515], ["Se", "4c", 0, 0.362, 0.25], ["Se", "8f", 0, 0.3866, 0.0888]], "relaxed_in": "r²SCAN+rVV10", "starting_structure": "a calculated one from the Alexandria database"}, "values": {"filled_shells": {"Cu 3d": {"electrons_per_atom": 9.7, "centre_eV": -2.45, "lower_mark_eV": -4.1, "upper_mark_eV": -1.3}, "Se 4p": {"electrons_per_atom": 4.6, "centre_eV": -3.7, "lower_mark_eV": -5.8, "upper_mark_eV": -0.7}}, "states_at_the_fermi_level_per_eV_per_atom": 0.42, "mean_states_per_eV_per_atom_in_ranges_from_the_fermi_level": {"−1.5 to 0 eV": 0.78, "−0.3 to 0 eV": 0.54, "0 to 0.3 eV": 0.32, "0 to 1.5 eV": 0.23}, "shares_at_the_fermi_level_percent": {"Se 4p": 57, "Cu 3d": 38, "the rest": 5}, "states_at_the_fermi_level_per_eV_per_atom_of_its_element": {"Cu 3d": 0.32, "Se 4p": 0.48}}, "ground_state": {"method": "r²SCAN+rVV10", "program": "our DFT code", "energy_above_hull_meV_per_atom": 75, "magnetic_order": "none"}, "notes_on_the_results": {"notes": ["Within 1.5 eV of the Fermi level the density of states, per eV and atom and averaged over about 0.1 eV, is highest (1.27) at the lower end of that range. Within 1.5 eV of the Fermi level it is lowest (0.19) at +0.50 eV.", "The remaining notes are on the crystal's structure and ground state.", "The crystal lies 75 meV per atom above another structure of this formula, one from our own calculations in space group P-3m1.", "Another structure of this formula, one from the Materials Project in space group P6_3/mmc, lies 50 meV per atom below the crystal."]}, "run_times": {"this_property": ["Our DFT code, r²SCAN+rVV10 single point with density of states (12 atoms, 300 k-points, 1,444-point k-mesh for the density of states): 66 s on 16 vCPUs (Intel Xeon)."]}}